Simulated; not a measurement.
{"formula": "Zr2SeS2", "space_group": "C2/m", "property": "optical response and colour of a metal", "method": {"name": "r²SCAN", "program": "dft", "known_error": "In our tests on 21 metals, its reflectance near 633 nm missed the measured one by 4 percentage points in the median, but by 19 to 28 in copper, TiN and AuAl₂, and in an earlier test by 38 in VN."}, "notes": ["The spectrum is that of independent particles, without local fields or spin–orbit coupling. The free electrons' damping isn't calculated, but taken as 0.1 eV. The transitions between bands are smeared by 0.1 eV, and their lifetimes, which would smooth peaks and dips, are left out.", "A reflectance is a flat surface's at normal incidence, and the colour is that of its mirror reflection in daylight. They and ε are means over polarisations. The film is free-standing and has that mean ε, and the sunlight is AM1.5G. The sphere is far smaller than the wavelength, and a value for a range is a mean over photon energy. The dip is the lowest clear local minimum from 390 to 750 nm, and its place is only rough.", "The lowest plasmon is taken as the first energy at which ε₁ rises through zero with an ε₂ under 2, or under 5 if that zero is sharp. The strongest peak of energy loss can lie far higher. Over 8 eV ε₁ often grazes zero, so the plasmon can be many eV wide, and another zero could have counted. Its energy hasn't been tested against measurement."], "structure": {"cell": {"a": 6.44, "b": 10.974, "c": 6.521, "beta": 111.01}, "sites": [["Zr", "2a", 0, 0, 0], ["Zr", "2d", 0, 0.5, 0.5], ["Zr", "4g", 0, 0.32, 0], ["Se", "4i", 0.2351, 0, 0.7379], ["S", "8j", 0.2406, 0.3328, 0.7466]], "relaxed_in": "r²SCAN", "starting_structure": "a calculated one, made by putting other elements into a structure from the Materials Project or the Crystallography Open Database and relaxing it with the learned potential PET-OMat"}, "values": {"unscreened_plasma_energy_of_free_electrons_eV": 3.64, "least_unscreened_plasma_energy_over_polarisations_eV": 3.03, "polarisation_of_plasmon_and_onset": "in the direction in which the crystal conducts best", "lowest_plasmon_eV": 19.75, "interband_onset_eV": null, "reflectance_percent": {"450 nm": 22, "550 nm": 23, "633 nm": 40, "650 nm": 43}, "permittivity_at_633_nm": {"ε1": -1.3, "ε2": 5.3}, "dip_in_reflectance": {"wavelength_nm": 510, "reflectance_percent": 21}, "interband_ε2": {"0.5 eV": 6.8, "0.75 eV": 8.0, "1 eV": 18, "1.25 eV": 19, "1.5 eV": 14, "2 eV": 4.8, "3 eV": 4.6, "5 eV": 8.1}, "plasmonic_quality_−ε1/ε2_at_633_nm": 0.24, "colour_CIELAB": {"L*": 58, "a*": 15, "b*": 7, "C*": 16}, "sunlight_absorbed_by_an_opaque_piece_percent": 56, "daylight_through_a_10_nm_film_percent": 64, "width_of_hyperbolic_range_eV": 0.0, "absorption_of_a_small_sphere_in_water_um2_per_um3": {"400 to 700 nm": 23, "700 to 1350 nm": 10}, "mean_interband_ε2_from_800_to_2500_nm": 14}, "ground_state": {"method": "r²SCAN", "program": "dft", "energy_above_hull_meV_per_atom": 11, "magnetic_order": "none"}, "notes_on_the_results": {"notes": ["The free electrons' plasma energy is 3.64 eV (4.1 at 40° from a, 3.7 along b and 3.0 at 19° from c). The plasmon is given for light polarised in the direction in which the crystal conducts best. That polarisation's ε₁ first rises through zero at 2.12 eV, but with an ε₂ of 3.4 that is too damped to count as a plasmon. With such a loss a zero counts only if its width is under a fifth of its energy, and this one's width is 0.56 eV. The lowest zero that is sharp, or has little loss, is the plasmon at 19.75 eV.", "Up to 8 eV, the mean ε₂ of the transitions between bands has local peaks of 20 at 1.2 eV and 8.6 at 5.3 eV. For light polarised in the direction in which the crystal conducts best, the ε₂ of the transitions between bands is already over 1 at 0.3 eV, the lowest energy that is looked at, so no onset is given. A clear window, in which it stays under 1 just above the plasmon, is looked for only where the plasmon lies under 5 eV.", "At 633 nm, by axis, ε is −3.9 + 6.2i along b, −2.1 + 4.1i at 38° from a and 2.0 + 5.6i at 17° from c. Depending on the polarisation, the reflectance runs from 27 to 52%, a contrast of 25 points.", "Between 0.5 and 5 eV, a small sphere of it in water absorbs with its most prominent peak at 2.00 eV, where its cross-section for each volume is 33 μm² per μm³ and ε is −1.5 + 3.9i for the polarisation that absorbs most. The sphere's plasmon needs ε₁ near −3.5 and a small ε₂.", "From 6.65 eV to 7.72 eV, ε₁ is negative for one polarisation and positive for another, and that is the widest of several such stretches. But to count as hyperbolic it has to be larger in size than ε₂ in both, and no such range is 0.05 eV wide. Within that stretch it comes nearest at 7.18 eV, where ε is −0.40 + 6.2i along b and 0.49 + 7.1i at 40° from a."]}, "run_times": {"this_property": ["r²SCAN single point with independent-particle optics (10 atoms, 256 k-points, 128-point k-mesh for the optics, 135 bands, k·p interpolation between the k-points): 1.8 min on 4 vCPUs (AMD EPYC)."]}}